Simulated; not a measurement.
{"film": "amorphous Ga–Zn oxide (Ga:Zn = 1:1)", "defect": "one added Cl", "series": "Added Cl atoms in amorphous Ga–Zn oxide (Ga:Zn = 1:1), from site to site", "method": "Plane-wave PAW DFT in our DFT code, at the one k-point (¼, ¼, ¼) and at the film's own fixed lattice. r²SCAN found the structures, with the middle of a smooth cutoff at 330 eV in the searches and then at 540 eV. HSE06, DD-PBE0 and HISS are single points at those structures, at 510 eV. DD-PBE0 has 1/ε∞ = 0.306 of exact exchange, by the film's calculated ε∞, and HISS is a double range-separated hybrid. An even number of electrons was relaxed without spin, and then tested for a lower magnetic state in r²SCAN, but not in the hybrids. \"HSE06, relaxed\" is no single point, but has each structure converged again in HSE06. At each charge DFT relaxed starting structures about the site. Where a first round of those gave a form of the wanted sort, with an even number of electrons, a learned potential proposed more. The lowest form of that sort was taken, which needn't be the lowest in the cell. Where hops were searched, it then settled, step by step, into any lower minimum that it reaches with its charge kept, either over less than 0.2 eV or, if that minimum is no hop away, by a way no higher than its lowest hop. The film wasn't annealed about it. Only the ion Cl⁻ was searched, between the film's atoms or in the place of an O that it pushes out. The first starts lay within about 3.5 Å of the chosen O, and were followed wherever they relaxed to. A formation energy has the Fermi level at the same method's conduction edge, counts Cl from ½Cl₂ at rest, and has Kumagai and Oba's correction for a charge's images. The edges are from a 2×2×2 mesh through Γ. Electrons that spread over more than a quarter of the atoms are the band's, and give no value. Atoms' charges and spins, lengths and harmonic wavenumbers are r²SCAN's, the last with all but the defect's own atoms held. A free energy adds the ideal gases, those atoms' modes and an O₂'s spin states, less the chosen O's three modes for each O of the film that those atoms include or replace, and no other change in the film's vibrations or edges. To see whether the glass itself had relaxed, each of r²SCAN's forms was undone and relaxed, which can miss a gain. A form one hop away wasn't, and may include one. It's the end of a hop that was recorded, and others may end lower. In, Ga and Zn count as bonded to O, F or N within 2.65, 2.35 and 2.5 Å, and to Cl within 0.35 more. Two anions are bonded within 2.1 Å, or 2.3 with Cl. A metal's count of O leaves out an added O₂. Its bond to O is broken or made if it passes that length by 0.15 Å on both sides. Coordinates are in Å from the middle of the defect's anions, or from the O that has most of a lone hole, as are a form's distances to the chosen site and to other forms. The film's change leaves out any atom that is added or taken out, with its bonds.", "film's_making": "The film is modelled by 8 cubic, periodic and stoichiometric cells of 162 atoms, with no surface and no hydrogen of their own. A learned potential cooled each from a melt, at 10 K/ps from 1,900 to 700 K, at no pressure. r²SCAN relaxed the cells to zero pressure, though a cube keeps a shear stress of about 1 GPa, and aged them: it put a vacancy (neutral, and +2) or a proton at each O, or a hydride beside each metal atom, relaxed, undid that and relaxed again, and kept any form that was over 0.04 eV lower with no O–O or metal–metal bond. A wider search can still find lower ones. A sputtered or ALD film isn't made so, and its structure may differ.", "known_errors": "At 30 sites of ten such defects in three compositions, r²SCAN's search was repeated with up to twice the starts and other random shakes. Of their 55 forms, 51 kept their energy within 0.05 eV. The other four differed by 0.3 to 0.5 eV (20 to 35% of r²SCAN's mean gap), two each way, so a search can miss a lower form. In cells four times as large, relaxed again in r²SCAN at the lower cutoff and with no new search, 55 formation energies moved by 0.13 eV, and 39 levels by 0.12 (root mean squares; both about 9% of that gap). Those of charged added O, of two holes and of two trapped electrons moved by up to 0.5. At the same structures, 16 r²SCAN levels differed in VASP by 0.04 eV, and 47 formation energies by 0.08 (root mean squares; 3 and 6% of that gap).", "lab_check": "No energy or level of this defect in an amorphous film was compared with a measurement, so those and their trends with composition are unchecked. In crystals, the enthalpies of making ZnCl₂, GaCl₃ and InCl₃ from their metals' oxides and Cl₂, with O₂ given off, were compared with measured ones, at 298 K and with r²SCAN's harmonic modes. HSE06's were 0.06 eV off for each Cl (a root mean square; 25% of these small enthalpies), within our bar of 0.2 eV, r²SCAN's 28%, DD-PBE0's 24% and HISS's 9%. HSE06's changes between metals were off by 12% of the measured changes, within our bar of 50%. None has dispersion, which would lower these open crystals, so errors may cancel there. HSE06's gap of amorphous InGaZnO₄ is 21% under measured ones, and DD-PBE0's and HISS's are 8 to 9% over.", "cell": {"atoms": "Ga36 Zn36 O90", "side_Å": 12.64, "film's_density_g/cm³": 5.17}, "site": "cell 4, site 72, an O that was chosen at random, apart from its cell's others", "cell's_gap_eV": {"r²SCAN": 1.6, "HSE06": 2.83, "DD-PBE0": 4.1, "HISS": 3.76, "HSE06, relaxed": 2.86}, "calculated_static_permittivity_in_the_correction": 10.8, "charges": [{"charge": "−1", "starting_structures": "54", "it_is": "a chloride ion", "its_anions": [{"atom": "Cl", "its_metals_(and_how_many_O_each_has)": "Zn at 2.39 Å (3 O), Zn at 2.41 Å (3 O)", "Bader_charge_e": -0.7}], "from_the_chosen_site_Å": 5.74, "film's_change": {"furthest_move": "O by 2.45 Å", "move_over_0.5_Å": "6 O, 2 Zn and 1 Ga", "bonds_broken": "2 Ga–O and 5 Zn–O", "bonds_made": "2 Ga–O and 2 Zn–O"}, "atoms_within_3.5_Å_xyz": "Cl 0.00 0.00 0.00; Zn -1.66 -0.33 1.69; Zn 0.63 -0.43 -2.29; Ga 0.45 -2.31 1.85; O -1.50 -2.29 1.43; O 2.33 0.27 -2.13; O -0.30 -0.84 3.03; O 0.16 2.90 1.31; O 2.89 1.34 0.61; Zn 3.12 -0.74 0.76; O -0.94 0.24 -3.18; Ga -1.35 1.84 -2.46; O -0.03 -2.29 -2.52; O 2.15 -1.55 2.19; O -2.63 1.28 1.92", "its_own_atoms'_wavenumbers_cm⁻¹": [255, 145, 105], "formation_energy_eV": {"r²SCAN": -1.75, "HSE06": -1.71, "DD-PBE0": -2.37, "HISS": -2.4, "HSE06, relaxed": -1.71}, "of_which_the_images'_correction_in_r²SCAN_eV": 0.09, "to_add_for_a_free_energy_eV": {"against": "1 bar of Cl₂"}}], "note_on_the_runs": "A run of rough relaxations has up to four, with the time of all and the steps of the longest.", "run_times": ["rough r²SCAN relaxations of a search, in our DFT code, 17 runs (162 to 163 atoms): 72 to 1,807 s each on 4 vCPUs (AMD EPYC, Intel Xeon).", "relaxations with a learned potential, and not DFT (163 atoms): 6 s on one shared H100.", "r²SCAN relaxation and single point, in our DFT code (163 atoms): 197 s on 8 vCPUs (AMD EPYC).", "single points in HSE06, DD-PBE0, HISS, with the search for lower states, in our DFT code (163 atoms): 40 s on one H100.", "HSE06 relaxation and single point, in our DFT code (163 atoms): 20 s on one H100.", "r²SCAN force constants by finite differences, in our DFT code, 2 runs (162 to 163 atoms): 220 to 339 s each on 8 vCPUs (AMD EPYC, Intel Xeon).", "the molecule Cl₂ in each method, with its modes, in our DFT code (2 atoms): 325 s on 8 vCPUs (Intel Xeon).", "rough r²SCAN relaxations of a search, in our DFT code (162 atoms): 8 s on one H200.", "r²SCAN relaxation and single point, in our DFT code (162 atoms): 13 s on one H200.", "single points in HSE06, DD-PBE0, HISS, with the search for lower states, in our DFT code (162 atoms): 40 s on one H200.", "HSE06 relaxation and single point, in our DFT code (162 atoms): 18 s on one H200.", "single points in r²SCAN, HSE06, DD-PBE0, HISS, with the search for lower states, in our DFT code (162 atoms): 104 s on one H200.", "single points in HSE06, with the search for lower states, in our DFT code (162 atoms): 31 s on one H200."]}